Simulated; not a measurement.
{"reaction": "[Hf(HPO₄)(OH)₂(H₂O)₃] + H₃PO₄ ⇌ [Hf(HPO₄)(H₂PO₄)(OH)(H₂O)₃] + H₂O", "what": "Exchange of hydroxide, oxide or water for H₃PO₄, to give Hf(IV) with 2 × phosphate, at a net charge of 0", "ligand": {"name": "phosphate", "as_a_neutral_molecule": "H₃PO₄", "SMILES_without_its_movable_protons,_and_with_its_donors_numbered": "[O-:1]P([O-:2])([O-:3])=[O:4]"}, "about": "An equilibrium in water at 25 °C and infinite dilution, of the sort that decides what wet etches, cleans and polishes dissolve and keep in solution. A complex here has one central atom, and is given in its lowest form found, with whatever number of bound waters that has. Ions and ligands are crossed to fill series, so many of these species would really precipitate, polymerise or react further, or form too slowly to be seen, and none of that is considered.", "series": ["Exchange of hydroxide, oxide or water for H₃PO₄, to give M(IV) with 2 × phosphate, at a net charge of 0", "Exchange of hydroxide, oxide or water for L, with a charge of 0, to give Hf(IV) with 2 × L, at a net charge of 0", "Exchange of hydroxide, oxide or water for H₃PO₄, to give Hf(IV) with n × phosphate, at a net charge of 0", "Exchange of hydroxide, oxide or water for H₃PO₄, to give Hf(IV) with 2 × phosphate, at a net charge of q"], "method": {"solvent": "There are two models of the water, both inside a continuum. The fuller one gives each solute 12 explicit outer waters, beyond any that are bound to its centre. The other has no outer waters. The continuum has no hydrogen bonds, and hydrates small or highly charged ions too weakly, so without outer waters a reaction that neutralises charge is often too favourable by many powers of ten.", "structures": "The learned potential OrbMol-v2, with a cheap continuum and corrections from DFT, searched the number of bound waters, the donors, the protons' places, the shape and the conformation. The lowest forms were then relaxed in B3LYP-D4 by PySCF, in C-PCM water with SMD's radii, with def2-SVP on H to F, def2-TZVP on heavier atoms (less the main groups' f functions), and diffuse functions on N, chalcogens and halogens. They were ranked by their free energy in ωB97M-V, the main method, less 8 kJ/mol for each bound water, which is our estimate of its gain from outer waters. The lowest was given outer waters, as were any close second and any likely form with one or two more bound waters, which may last only among outer ones. The lowest of those was then taken, by that method and the potential's vibrations, or by DFT's own where those were in doubt. It's used in every method. The model with no outer waters uses the form from which that cluster was begun, which needn't be its own lowest. Except under its clusters, a species is described below as it is with no outer waters.", "outer_waters": "The learned potential searched about 250 arrangements of the outer waters on that form, and B3LYP-D4 relaxed the whole of the likeliest cluster in which the solute keeps its protons and ligands. Its vibrations are from one-sided differences of DFT's forces, less the potential's estimate of their anharmonic error. A solute X has the chemical potential of X(H₂O)₁₂, less that of (H₂O)₁₂ at a twelfth of the liquid's concentration. One minimum so stands for the liquid's many arrangements. Bound waters may come off as it relaxes, which leaves more than 12 outer ones, and those further ones are subtracted at water's own chemical potential. The solute's conformation isn't searched again among the waters, so it may keep an inner hydrogen bond that they would really open. A free ligand, or an ion with only water's ligands, usually has the mean of two or three independent searches. Any CCSD(T) value with outer waters is ωB97M-V's, plus what CCSD(T) changes in the reaction without them, in which each proton is for this counted as H₃O⁺ less H₂O. There is none if a species has another form among the waters.", "free_energies": "All methods share the terms for nuclear motion: a rigid rotor with B3LYP-D4's unscaled harmonic vibrations, from differences of its forces, with Grimme's free-rotor entropy for modes under about 100 cm⁻¹. Small imaginary wavenumbers, which waters' nearly free turns often give, count as real. The terms include the spin's multiplicity and the symmetry number, which for a complex and its clusters is that of its donors on the nearest ideal polyhedron, halved if it's chiral and its ligand isn't. A linear complex has the whole molecule's, if that is larger. Other forms, conformers and orbital degeneracy aren't counted. Solutes are at 1 mol/L, and water is the pure liquid.", "stand_ins": "So it searched again, with a closed-shell element standing in for the centre, for the outer waters of [Hf(HPO₄)(OH)₂(H₂O)₃], and for the outer waters of [Hf(HPO₄)(H₂PO₄)(OH)(H₂O)₃]. DFT relaxed both results with the real element, and the second was taken if it was clearly lower or a new form.", "energies": "Final energies are single points by PySCF, in the def2-TZVPD basis with density fitting, in SMD's continuum of water at 25 °C, with SMD18's radii for Br and I and at least 2 Å for each metal. Elements past Kr have def2's scalar-relativistic core potentials, and there is no other relativity, no spin–orbit coupling and no counterpoise correction. The second continuum is C-PCM, with 1.2 times the van der Waals radii (1.32 Å for H, and at least 2.4 Å for metals) and no surface tensions. The values in a vacuum are on the same structures. There most ions with two or more negative charges don't bind their last electrons, which only the basis holds in.", "water": "With outer waters, a water molecule's chemical potential is the step from (H₂O)₁₂ to (H₂O)₁₃, by the means of about 16 searches of each. Without them, it's that of one molecule in the continuum, at 55.34 mol/L.", "properties": "Charges, spins and Wiberg's bond orders are of ωB97M-V's orbitals in SMD, in intrinsic atomic orbitals that are built on the free atoms' Hartree–Fock orbitals. The frontier levels are that calculation's too, where the lowest empty one is often a diffuse state, and the dipole is about the centre of mass.", "tests": "Of 464 species that were searched again with twice the starts, 13 came out over 14 kJ/mol lower with outer waters, which is 2.5 powers of ten in a constant, and 13 as much higher. The largest fall was 25 kJ/mol. Of 925 searches of outer waters on ions that had several, 1 ended over 25 kJ/mol above their middle one, or the lower of two. Such a stray is left out, but wouldn't be noticed in a complex with a ligand, which nearly always has only one. In 189 reactions with no outer waters, ωB97M-V/def2-QZVPPD was 2.9 kJ/mol from the main method on average (4.2% of their free energies' mean size). In 189 reactions with no outer waters, ωB97M-V by Psi4 was 0.9 kJ/mol from the main method on average (1.3% of their free energies' mean size).", "runs": "The runs below include those on rival forms, whose warnings needn't apply to the forms that are used."}, "results": [{"model": "with 12 outer waters", "equation": "[Hf(HPO₄)(OH)₂(H₂O)₃] + H₃PO₄ ⇌ [Hf(HPO₄)(H₂PO₄)(OH)(H₂O)₃] + H₂O", "known_error": "We found too few measured constants of this sort to check it. As a rough guide, this is the check of our binding constants. Against 553 binding constants that were measured, or follow from measured constants, ωB97M-V's values with 12 outer waters were 2.5 powers of ten off on average (50% of their mean size), with a mean error of +1.8.", "scatter": "Independent searches of one solute's outer waters scatter by about 6 kJ/mol, which here is a standard deviation of about 1.5 in the value.", "log₁₀ K of exchange": {"ωB97M-V": 5.9, "PBE0-D3(BJ)": 4.5, "r²SCAN-D4": 3.0}, "agreement": "The 3 methods agree in sign, and span 2.9, or 49% of ωB97M-V's value. They share the structures and the model of the water, whose errors aren't in that spread."}, {"model": "with no outer waters", "equation": "[Hf(HPO₄)(OH)₂(H₂O)₃] + H₃PO₄ ⇌ [Hf(HPO₄)(H₂PO₄)(OH)(H₂O)₃] + H₂O", "known_error": "We found too few measured constants of this sort to check it. As a rough guide, this is the check of our binding constants. Against 553 binding constants that were measured, or follow from measured constants, ωB97M-V's values with no outer waters were 9.3 powers of ten off on average (185% of their mean size), with a mean error of +9.3.", "log₁₀ K of exchange": {"ωB97M-V": 10.0, "PBE0-D3(BJ)": 10.5, "r²SCAN-D4": 9.8, "LC-ωPBE-D3(BJ)": 10.9}, "agreement": "The 4 methods agree in sign, and span 1.1, or 11% of ωB97M-V's value. They share the structures and the model of the water, whose errors aren't in that spread.", "in_another_continuum": {"ωB97M-V in C-PCM": 10.1}}], "free_energy's_parts_kJ_per_mol": {"ωB97M-V energy in a vacuum": -73.8, "ωB97M-V SMD solvation": -16.1, "B3LYP-D4 nuclear motion, with spin and symmetry": 32.6, "total with no outer waters": -57.2, "ωB97M-V change to the model with outer waters": 23.4, "total with 12 outer waters": -33.8}, "species": [{"species": "[Hf(HPO₄)(OH)₂(H₂O)₃]", "spin": "singlet", "coordination_number": 7, "shape": "pentagonal bipyramidal", "opposite_each_other": ["H₂O and OH", "H₂O and phosphoryl O of HPO₄"], "bonds_to_the_centre": [{"donor": "phosphoryl O of HPO₄", "B3LYP-D4_lengths_Å": [2.191, 2.202], "ωB97M-V_bond_orders": [0.5, 0.48]}, {"donor": "OH", "B3LYP-D4_lengths_Å": [1.994, 2.031], "ωB97M-V_bond_orders": [0.87, 0.79]}, {"donor": "H₂O", "B3LYP-D4_lengths_Å": [2.311, 2.312, 2.313], "ωB97M-V_bond_orders": [0.33, 0.34, 0.31]}], "ωB97M-V_charges_e": {"Hf": 1.71, "HPO₄": -1.35, "H₂O, on average": 0.19, "OH, on average": -0.47}, "the_ligands'_movable_protons_are_on": {"phosphoryl O": 1}, "most_positive_proton": {"on": "O", "ωB97M-V_charge_e": 0.444, "B3LYP-D4_bond_length_Å": 0.971}, "ωB97M-V_levels_eV": {"highest filled": -10.443, "lowest empty": 0.543}, "ωB97M-V_dipole_D": 24.85, "ωB97M-V_SMD_solvation_energy_kJ_per_mol": -316.1, "B3LYP-D4_zero_point_energy_kJ_per_mol": 330.7, "symmetry_number": 0.5, "searched": {"relaxations by the learned potential": 660, "constitutions ranked by DFT": 88, "forms that DFT began to relax": 14}, "other_forms": [{"form": "[Hf(H₂PO₄)(OH)₃(H₂O)₂]", "spin": "singlet", "shape": "octahedral", "donors": {"phosphoryl O of H₂PO₄": 1, "OH": 3, "H₂O": 2}, "the_ligands'_movable_protons_are_on": {"phosphoryl O": 2}, "free_energy_above_it_with_no_outer_waters_kJ_per_mol": {"ωB97M-V": 1.1, "PBE0-D3(BJ)": -6.6, "r²SCAN-D4": -1.9, "LC-ωPBE-D3(BJ)": -1.7}}, {"form": "[Hf(HPO₄)(OH)₂(H₂O)₃]", "spin": "singlet", "shape": "octahedral", "donors": {"phosphoryl O of HPO₄": 1, "H₂O": 3, "OH": 2}, "the_ligands'_movable_protons_are_on": {"phosphoryl O": 1}, "free_energy_above_it_with_no_outer_waters_kJ_per_mol": {"ωB97M-V": 9.4, "PBE0-D3(BJ)": 0.7, "r²SCAN-D4": 5.1, "LC-ωPBE-D3(BJ)": 5.3}}], "forms_compared_with_outer_waters": {"about": "Each is from its own search, and as DFT left it. Their free energies are by ωB97M-V and the learned potential's vibrations, and are unsure by about 10 kJ/mol. ", "forms": [{"form": "[Hf(HPO₄)(OH)₂(H₂O)₃]", "spin": "singlet", "shape": "pentagonal bipyramidal", "donors": {"phosphoryl O of HPO₄": 2, "H₂O": 3, "OH": 2}, "the_ligands'_movable_protons_are_on": {"phosphoryl O": 1}, "free_energy_kJ_per_mol": 0}, {"form": "[Hf(HPO₄)(OH)₂(H₂O)₄]", "spin": "singlet", "shape": "dodecahedral", "donors": {"phosphoryl O of HPO₄": 2, "H₂O": 4, "OH": 2}, "the_ligands'_movable_protons_are_on": {"phosphoryl O": 1}, "free_energy_kJ_per_mol": 4}, {"form": "[Hf(H₂PO₄)(OH)₃(H₂O)₂]", "spin": "singlet", "shape": "octahedral", "donors": {"phosphoryl O of H₂PO₄": 1, "OH": 3, "H₂O": 2}, "the_ligands'_movable_protons_are_on": {"phosphoryl O": 2}, "free_energy_kJ_per_mol": 15}]}, "its_clusters_with_outer_waters": [{"hydrogen_bonds_given_to_the_outer_waters": 8, "hydrogen_bonds_taken_from_them": 6, "ωB97M-V_charge_on_them_e": 0.19, "B3LYP-D4_bonds_to_the_centre_Å": {"phosphoryl O of HPO₄": [2.184, 2.22], "OH": [2.014, 2.09], "H₂O": [2.235, 2.283, 2.289]}, "ωB97M-V_chemical_potential_less_that_with_no_outer_waters_kJ_per_mol": -46.3}]}, {"species": "H₃PO₄", "spin": "singlet", "the_ligands'_movable_protons_are_on": {"phosphoryl O": 3}, "most_positive_proton": {"on": "O", "ωB97M-V_charge_e": 0.447, "B3LYP-D4_bond_length_Å": 0.974}, "ωB97M-V_most_negative_donor's_charge_e": -1.07, "ωB97M-V_levels_eV": {"highest filled": -11.411, "lowest empty": 0.732}, "ωB97M-V_dipole_D": 5.22, "ωB97M-V_SMD_solvation_energy_kJ_per_mol": -77.8, "B3LYP-D4_zero_point_energy_kJ_per_mol": 125.3, "symmetry_number": 1, "searched": {"relaxations by the learned potential": 176, "constitutions ranked by DFT": 1, "forms that DFT began to relax": 5}, "its_clusters_with_outer_waters": [{"hydrogen_bonds_given_to_the_outer_waters": 3, "hydrogen_bonds_taken_from_them": 3, "ωB97M-V_charge_on_them_e": 0.23, "ωB97M-V_chemical_potential_less_that_with_no_outer_waters_kJ_per_mol": -22.8}, {"hydrogen_bonds_given_to_the_outer_waters": 3, "hydrogen_bonds_taken_from_them": 5, "ωB97M-V_charge_on_them_e": 0.2, "ωB97M-V_chemical_potential_less_that_with_no_outer_waters_kJ_per_mol": -31.6}, {"hydrogen_bonds_given_to_the_outer_waters": 3, "hydrogen_bonds_taken_from_them": 4, "ωB97M-V_charge_on_them_e": 0.23, "ωB97M-V_chemical_potential_less_that_with_no_outer_waters_kJ_per_mol": -32.0}]}, {"species": "[Hf(HPO₄)(H₂PO₄)(OH)(H₂O)₃]", "spin": "singlet", "coordination_number": 7, "shape": "pentagonal bipyramidal", "opposite_each_other": ["OH and phosphoryl O of H₂PO₄"], "bonds_to_the_centre": [{"donor": "phosphoryl O of H₂PO₄", "B3LYP-D4_lengths_Å": [2.131], "ωB97M-V_bond_orders": [0.5]}, {"donor": "phosphoryl O of HPO₄", "B3LYP-D4_lengths_Å": [2.151, 2.156], "ωB97M-V_bond_orders": [0.55, 0.54]}, {"donor": "OH", "B3LYP-D4_lengths_Å": [1.948], "ωB97M-V_bond_orders": [0.98]}, {"donor": "H₂O", "B3LYP-D4_lengths_Å": [2.258, 2.292, 2.32], "ωB97M-V_bond_orders": [0.37, 0.35, 0.32]}], "ωB97M-V_charges_e": {"Hf": 1.69, "H₂PO₄": -0.61, "HPO₄": -1.36, "H₂O, on average": 0.22, "OH": -0.38}, "the_ligands'_movable_protons_are_on": {"phosphoryl O": 3}, "most_positive_proton": {"on": "O", "ωB97M-V_charge_e": 0.447, "B3LYP-D4_bond_length_Å": 0.973}, "ωB97M-V_levels_eV": {"highest filled": -10.49, "lowest empty": 0.491}, "ωB97M-V_dipole_D": 31.47, "ωB97M-V_SMD_solvation_energy_kJ_per_mol": -379.1, "B3LYP-D4_zero_point_energy_kJ_per_mol": 402.8, "symmetry_number": 1, "searched": {"relaxations by the learned potential": 308, "constitutions ranked by DFT": 32, "forms that DFT began to relax": 9}, "other_forms": [{"form": "[Hf(HPO₄)(H₂PO₄)(OH)(H₂O)₄]", "spin": "singlet", "shape": "pentagonal bipyramidal", "donors": {"phosphoryl O of H₂PO₄": 1, "phosphoryl O of HPO₄": 1, "OH": 1, "H₂O": 4}, "the_ligands'_movable_protons_are_on": {"phosphoryl O": 3}, "free_energy_above_it_with_no_outer_waters_kJ_per_mol": {"ωB97M-V": 27.9, "PBE0-D3(BJ)": 25.9, "r²SCAN-D4": 22.4, "LC-ωPBE-D3(BJ)": 29.9}}], "B3LYP-D4_harmonic_wavenumbers_cm⁻¹": "32 57 75 82 100 110 124 127 135 140 150 159 168 176 184 195 212 245 260 267 272 281 288 296 316 323 329 368 372 376 384 458 478 496 501 514 523 542 551 592 598 611 640 645 770 856 873 890 921 954 996 1046 1124 1181 1190 1254 1555 1560 1571 3078 3488 3722 3735 3740 3744 3798 3814 3817 3907", "B3LYP-D4_atoms_Å": "Hf 0.000 0.000 0.000; O -3.706 1.713 -0.235; P -3.091 0.812 -1.251; O -1.998 -0.119 -0.732; O -4.266 -0.044 -1.891; O -2.469 1.610 -2.482; O -0.234 2.102 0.415; P -0.760 1.975 1.883; O -0.677 0.414 1.999; O -0.043 2.744 2.934; O -2.287 2.418 1.898; O 0.292 1.174 -1.979; O 0.259 -1.534 -1.682; O -0.385 -1.988 1.000; O 1.925 -0.132 0.274; H 0.756 0.700 -2.691; H 2.871 -0.276 0.192; H -0.928 -1.946 1.805; H -0.532 -1.987 -2.018; H -3.995 -0.646 -2.606; H -2.825 2.124 1.102; H 0.948 -2.213 -1.582; H -0.695 -2.751 0.484; H -1.485 1.576 -2.492; H 0.735 2.034 -1.876", "forms_compared_with_outer_waters": {"about": "Each is from its own search, and as DFT left it. Their free energies are by ωB97M-V and the learned potential's vibrations, and are unsure by about 10 kJ/mol. ", "forms": [{"form": "[Hf(HPO₄)(H₂PO₄)(OH)(H₂O)₃]", "spin": "singlet", "shape": "pentagonal bipyramidal", "donors": {"phosphoryl O of H₂PO₄": 1, "phosphoryl O of HPO₄": 2, "H₂O": 3, "OH": 1}, "the_ligands'_movable_protons_are_on": {"phosphoryl O": 3}, "free_energy_kJ_per_mol": 0}, {"form": "[Hf(HPO₄)(H₂PO₄)(OH)(H₂O)₄]", "spin": "singlet", "shape": "dodecahedral", "donors": {"phosphoryl O of H₂PO₄": 1, "phosphoryl O of HPO₄": 2, "H₂O": 4, "OH": 1}, "the_ligands'_movable_protons_are_on": {"phosphoryl O": 3}, "free_energy_kJ_per_mol": 20}]}, "its_clusters_with_outer_waters": [{"hydrogen_bonds_given_to_the_outer_waters": 7, "hydrogen_bonds_taken_from_them": 7, "ωB97M-V_charge_on_them_e": 0.23, "B3LYP-D4_bonds_to_the_centre_Å": {"phosphoryl O of H₂PO₄": [2.097], "phosphoryl O of HPO₄": [2.178, 2.19], "OH": [2.045], "H₂O": [2.193, 2.263, 2.29]}, "ωB97M-V_chemical_potential_less_that_with_no_outer_waters_kJ_per_mol": -60.7}], "the_first_cluster's_B3LYP-D4_atoms_Å": "Hf 0.000 0.000 0.000; O -3.993 0.612 -0.708; P -2.934 0.213 -1.684; O -1.729 -0.514 -1.070; O -3.552 -0.712 -2.797; O -2.357 1.478 -2.463; O -0.942 1.934 0.407; P -1.592 1.579 1.764; O -1.123 0.095 1.863; O -1.176 2.417 2.937; O -3.166 1.646 1.624; O 0.288 1.409 -1.783; O 0.979 -1.320 -1.556; O 0.169 -1.937 1.013; O 1.862 0.607 0.590; H 0.642 1.074 -2.641; H 2.453 1.025 -0.053; H 0.455 -1.884 1.976; H 0.363 -2.066 -1.802; H -2.838 -1.089 -3.416; H -3.514 1.257 0.762; H 1.829 -1.750 -1.259; H 0.508 -2.786 0.627; H -1.393 1.630 -2.281; H 0.723 2.279 -1.536; O 1.584 3.100 1.858; H 0.705 3.094 2.281; H 1.700 2.169 1.562; O 0.626 0.892 4.472; H 0.004 1.449 3.952; H 1.450 1.402 4.495; O -1.600 -1.699 -4.247; H -0.855 -1.058 -4.283; H -1.269 -2.404 -3.657; O 3.153 -2.598 -0.628; H 3.972 -2.666 -1.142; H 3.391 -2.167 0.233; O -2.960 -1.965 2.170; H -2.310 -1.236 2.063; H -2.481 -2.752 1.872; O 1.042 -4.239 -0.106; H 1.182 -5.009 0.466; H 1.935 -3.889 -0.331; O 1.324 3.687 -0.899; H 2.216 3.915 -1.202; H 1.405 3.569 0.078; O -2.354 4.804 3.598; H -1.681 5.286 4.099; H -1.922 3.950 3.356; O 3.394 -1.269 1.743; H 4.246 -0.903 2.022; H 2.878 -0.504 1.364; O 1.186 -1.651 3.433; H 0.962 -0.753 3.776; H 2.080 -1.551 3.039; O 0.738 -0.066 -4.009; H 1.091 -0.681 -3.332; H 1.417 -0.006 -4.699; O -0.781 -3.308 -1.977; H -1.477 -2.911 -1.426; H -0.273 -3.888 -1.368"}], "run_times": ["a search by a learned potential (OrbMol-v2, with a cheap continuum), with single points by B3LYP-D4 in C-PCM water in PySCF (26 atoms): 442 s on 16 vCPUs (AMD EPYC).", "relaxation of the likeliest forms by B3LYP-D4 in C-PCM water, in PySCF, 2 runs (23 atoms): 693 to 786 s each on 8 vCPUs (AMD EPYC).", "a search by a learned potential (OrbMol-v2, with a cheap continuum), with single points and forces by B3LYP-D4 in C-PCM water in PySCF, 3 runs (26 to 31 atoms): 387 to 1,152 s each on 16 vCPUs (AMD EPYC, Intel Xeon).", "a search by a learned potential (OrbMol-v2, with a cheap continuum), with single points by B3LYP-D4 in C-PCM water in PySCF, 2 runs (3 to 8 atoms): 18 to 64 s each on 8 vCPUs (AMD EPYC).", "relaxation of the likeliest forms by B3LYP-D4 in C-PCM water, in PySCF, 2 runs (3 to 8 atoms): 17 to 136 s each on 4 vCPUs (AMD EPYC).", "vibrations by B3LYP-D4 in C-PCM water, in PySCF, 2 runs (3 to 8 atoms): 5 to 113 s each on 4 vCPUs (AMD EPYC).", "def2-TZVPD single points in PySCF, in four functionals in SMD water, and in ωB97M-V also in C-PCM and a vacuum, 13 runs (3 to 23 atoms): 11 to 926 s each on 4 vCPUs (AMD EPYC, Intel Xeon).", "vibrations by B3LYP-D4 in C-PCM water, in PySCF, 4 runs (20 to 25 atoms): 447 to 1,287 s each on 16 vCPUs (AMD EPYC).", "a search for forms with more bound waters by a learned potential (OrbMol-v2, with a cheap continuum), with single points by B3LYP-D4 in C-PCM water in PySCF, 2 runs (23 to 28 atoms): 58 to 133 s each on 8 vCPUs (AMD EPYC).", "a search of outer waters by a learned potential (OrbMol-v2, with a cheap continuum), 8 runs (44 to 64 atoms): 655 to 1,580 s each on 32 vCPUs (AMD EPYC, Intel Xeon).", "relaxation with outer waters by B3LYP-D4 in C-PCM water, in PySCF, 7 runs (44 to 56 atoms): 554 to 1,136 s each on 16 vCPUs (AMD EPYC, Intel Xeon).", "a search of outer waters by a learned potential (OrbMol-v2, with a cheap continuum), with a closed-shell stand-in for the centre, 5 runs (56 to 64 atoms): 943 to 2,129 s each on 32 vCPUs (AMD EPYC, Intel Xeon).", "def2-TZVPD single points in PySCF, in three functionals in SMD water, 5 runs (56 to 64 atoms): 872 to 1,675 s each on 32 vCPUs (AMD EPYC, Intel Xeon).", "relaxation with outer waters by B3LYP-D4 in C-PCM water, in PySCF, 6 runs (59 to 64 atoms): 1,104 to 1,560 s each on 32 vCPUs (AMD EPYC, Intel Xeon).", "vibrations with outer waters by B3LYP-D4 in C-PCM water, in PySCF, 10 runs (44 to 61 atoms): 1,465 to 4,830 s each on 32 vCPUs (AMD EPYC, Intel Xeon).", "def2-TZVPD single points in PySCF, in three functionals in SMD water, 3 runs (44 atoms): 518 to 603 s each on 16 vCPUs (Intel Xeon).", "relaxation of the likeliest forms by B3LYP-D4 in C-PCM water, in PySCF (28 atoms): 1,293 s on 16 vCPUs (AMD EPYC).", "def2-TZVPD single points in PySCF, in four functionals in SMD water, and in ωB97M-V also in C-PCM and a vacuum, 4 runs (25 to 28 atoms): 792 to 1,050 s each on 8 vCPUs (AMD EPYC, Intel Xeon).", "vibrations by B3LYP-D4 in C-PCM water, in PySCF (28 atoms): 975 s on 32 vCPUs (Intel Xeon)."]}